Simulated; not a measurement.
{"formula": "Zn2Sn2As3P", "space_group": "C2", "property": "point defect", "of": {"defect": "C on P's site"}, "method": {"name": "HSE06 supercell at one k-point, with the atoms held where r²SCAN+rVV10 left them after a search in PBEsol, and corrected for its size", "program": "VASP 6.6.1, with our DFT code for the band gap and the permittivities, and pydefect 0.10.1 for the correction", "known_error": "Only two deep acceptors' levels were checked, which were 0.06 and 0.13 eV deeper than measured."}, "notes": ["Charges from +1 to −1 were calculated, in a supercell of 48 atoms whose images lie 10.8 Å apart. There, at one mean-value k-point, away from Γ, VASP relaxed eight defect structures with PBEsol, and then, with r²SCAN+rVV10, the best at each charge that the defect held. A relaxation stops, often at its first step in the second functional, once it is predicted to gain under 4 meV more in the first or 8 meV in the second, and that gain is counted. One that runs out of steps may have up to 50 meV left. The size correction (after Kumagai and Oba) uses a static permittivity of 14.5 to 15.1 by axis.", "Only the nearest neighbours are listed, so longer bonds may be left out.", "A shallow level's depth isn't the hybrid's own, since the model takes its mass and permittivity from the study in r²SCAN."], "caution": "Some of these results are doubtful; see the notes after them.", "values": {"host_band_gap_eV": 0.97, "stable_charges": [0, -1], "transition_levels": [{"charges": "0/-1", "above_valence_band_eV": 0.02, "below_conduction_band_eV": 0.95, "kind": "shallow acceptor"}]}, "structure": {"cell": {"a": 12.968, "b": 5.792, "c": 5.775, "beta": 116.44}, "sites": [["Zn", "4c", 0.1206, 0, 0.8604], ["Sn", "4c", 0.1244, 0.4877, 0.3776], ["As", "2a", 0, 0.7662, 0], ["As", "4c", 0.2499, 0.7416, 0.7769], ["P", "2b", 0, 0.2252, 0.5]], "relaxed_in": "r²SCAN+rVV10", "starting_structure": "a calculated one from the Open Quantum Materials Database"}, "ground_state": {"method": "r²SCAN+rVV10", "program": "our DFT code", "energy_above_hull_meV_per_atom": 2, "magnetic_order": "none"}, "notes_on_the_results": {"notes": ["VASP then ran HSE06 on two of the defect's structures and on the perfect cell, with the atoms held. Those are the states that were stable in r²SCAN or might become so, and the hybrid hasn't tested any other charge. The valence-band top is the perfect cell's highest level, moved by r²SCAN's step from its k-point to the true top, and the gap of 1.0 eV is HSE06's by our DFT code. These values leave out spin–orbit coupling, which narrows the ground state's gap by 0.07 eV.", "As the Fermi level rises through the gap, the defect's charge goes from 0 to −1. (0/−1) is shallow: no deeper state of its hole was found, and a hydrogen-like model with a calculated band mass of 0.26 free-electron masses binds it by roughly 0.017 eV. No positive state was found to be stable in the gap.", "Counting from the valence-band top, the study from r²SCAN+rVV10's energies, in the same gap, has (0/−1) shallow, about 0.017 eV from the valence-band top by a hydrogen-like model.", "At a charge of −1, it has 2 Zn at 2.03 Å and 2 Sn at 2.18 Å, where P had 2 Zn at 2.36 Å and 2 Sn at 2.54 Å.", "In HSE06 some of the charge is in a band at a charge of 0, so that state is left out.", "These further numbers aren't settled. A state at a charge of 0 isn't counted, since some of the charge is in a band. If it is counted, then by HSE06's own states, at 0 and −1, (0/−1) lies 0.06 eV above the valence-band top. The energy of so spread a hole depends on the cell. At its one k-point, the perfect crystal's highest filled level lies 0.23 eV below the valence-band top, and the hole gains up to 0.11 eV by exchange with itself.", "The remaining notes are on the crystal's structure and ground state.", "At its size, the gap in r²SCAN+rVV10 is typically 20 to 40% too narrow, by our tests, and can be under half the real one."]}, "run_times": {"this_property": ["Our DFT code, r²SCAN single point, 2 runs (8 atoms): 11 s (48 k-points) and 22 s (200 k-points) on 4 vCPUs (AMD EPYC).", "Our DFT code, r²SCAN single point with band energies (8 atoms, 135 k-points, bands at 172 k-points): 15 s on 16 vCPUs (AMD EPYC).", "Our DFT code, r²SCAN single point with band energies, 2 runs (8 atoms): 12 s (5×5×5 k-mesh, bands at 4 k-points) and 19 s (135 k-points, bands at 5 k-points) on 4 vCPUs (AMD EPYC).", "Our DFT code, HSE06 single point with band energies (8 atoms, 75 k-points, bands at 3 k-points): 1.9 min on 16 vCPUs (AMD EPYC).", "Our DFT code, r²SCAN DFPT Γ-point phonons, permittivity and Born charges with their ground state (8 atoms, 200 k-points, further k-points of its own for the field's response): 3.7 min on 16 vCPUs (AMD EPYC).", "pydefect, finite-size charge corrections, 8 runs: 2 to 3 s each on 4 vCPUs, summing to 19 s.", "Its runs, timed or not, include those on the perfect crystal, and the semilocal search for the defect's structures."]}}